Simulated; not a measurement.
{"formula": "SrMgZn", "space_group": "P-62m", "property": "magnetic ground state among collinear orders", "method": {"name": "r²SCAN", "program": "dft", "known_error": "On metals with no moment on V to Ni or in an f shell in our tests, it told rightly whether a magnet has a net moment or is an antiferromagnet in 4 of 7, gave moments to 7 of 18 that have no magnetic order, and made weak magnets' moments several times too large. Its competing phases and elements may have used any of our builds. Put on one zero, their energies agreed within 0.13 meV per atom in nine of ten, but about one magnetic run in fifty ended in another state."}, "notes": ["The moments are spins alone, and a site's is that within a sphere whose radius is about 0.4 of its atom's shortest bond.", "A label such as Zn2 counts that element's sites, in the structure's order.", "The polarisation is averaged over about 0.1 eV."], "caution": "Some of these results are doubtful; see the notes after them.", "structure": {"cell": {"a": 8.107, "c": 4.393}, "sites": [["Sr", "3f", 0.4139, 0, 0], ["Mg", "3g", 0.7661, 0, 0.5], ["Zn", "1a", 0, 0, 0], ["Zn", "2d", "1/3", "2/3", 0.5]], "relaxed_in": "r²SCAN", "starting_structure": "a calculated one from the Alexandria database"}, "values": {"magnetic_order": "ferromagnetic", "kind_of_order_is_decided_in_this_method": false, "net_moment_μB_per_formula_unit": 0.22, "magnetisation_T": 0.03, "site_moments_μB": {"Sr": 0.03, "Zn2": 0.06}, "spin_polarisation_at_fermi_level_percent": 10, "list_of_orders": [{"order": "parallel spins", "energy_meV_per_magnetic_atom": 0}, {"order": "no moments", "energy_meV_per_magnetic_atom": 9.9}]}, "ground_state": {"method": "r²SCAN", "program": "dft", "energy_above_hull_meV_per_atom": 23}, "notes_on_the_results": {"notes": ["By their coarse meshes of k-points, the list's energies can be several meV off.", "Another structure of this formula, one built by analogy with a form of SrMgPt, in space group P4/nmm, lies 17 meV per atom below the crystal.", "The magnetic order is undecided, since a rougher run with opposed spins, which are slight within the atomic spheres, ended near or below parallel spins and wasn't followed up. The values are for the lowest of the other states. DFT often gives a metal weak moments that the real one lacks, so this one's may not be real.", "No state is clearly lower than this one, of those found from six collinear starts. The list's distances and energies, per magnetic atom, are from rougher runs with fewer k-points, on the structure to which parallel spins first relaxed. With the two compared states relaxed and with the full k-points, the best other state lies 6.7 meV per magnetic atom higher. Most of the moment lies outside the spheres of the atoms that count as magnetic, so these energies aren't couplings between those atoms' spins. One rougher run, whose opposed spins are slight within the atomic spheres, ended 1.5 meV per magnetic atom below parallel spins, and isn't counted among the other states. So parallel spins may lead by less or not at all. The atoms that count as magnetic here are 2/3 of the Zn."]}}